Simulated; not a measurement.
{"formula": "Ba3DyInS6", "space_group": "R-3c", "property": "refractive index and optical absorption", "method": {"name": "r²SCAN+rVV10 by independent particles, moved to HSE06's gap, without excitons, local fields, phonons or spin–orbit coupling", "program": "our DFT code", "known_error": "We have no test with 4f electrons held in the core, and in our tests on 54 other crystals with direct gaps over 1.2 eV, it missed the refractive index measured below the gap by 3% on average."}, "notes": ["The 4f electrons of Dy are held in the core, so every transition from or to them is missing, and the real crystal can absorb light below these onsets.", "Spin–orbit coupling, which is left out, may lower the onsets.", "The onsets share the error of HSE06's gap. In our tests on six semiconductors with 4f electrons in the core, HSE06's gap was narrower than the measured one, mostly an edge of absorption, by 0.35 eV on average and by up to 0.6.", "Coordinates of k are in the reciprocal axes of the conventional cell.", "The remaining notes are on the crystal's structure and ground state.", "Dy is calculated as trivalent, with its 4f electrons held in the core, so their moment and levels are left out. Its PAW file is pslibrary's, regenerated with an added f projector that was set by agreement with VASP.", "The gap in r²SCAN+rVV10 is usually too narrow, but the 4f levels that are left out, above all Pr's and Tb's, can really lie inside a wide gap, and make the real one narrower still."], "values": {"refractive_index_at_long_wavelengths": 2.33, "electronic_permittivity": 5.41, "refractive_index_at_589_nm": 2.44, "refractive_index_at_589_nm_by_polarisation": {"across c": 2.4, "along c": 2.51}, "birefringence_at_long_wavelengths": 0.084, "birefringence_at_589_nm": 0.111, "abbe_number": 15, "onset_of_direct_absorption_at_1_per_μm_eV": 3.7, "onset_above_band_gap_eV": 0.23, "onset_of_direct_absorption_at_10_per_μm_eV": 3.82, "direct_absorption_at_589_nm_per_μm": 0, "efficiency_of_an_ideal_solar_cell_0.5_μm_thick_by_direct_absorption_percent": 0.5}, "structure": {"cell": {"a": 12.097, "c": 13.759}, "sites": [["Ba", "18e", 0.3814, 0, 0.25], ["Dy", "6a", 0, 0, 0.25], ["In", "6b", 0, 0, 0], ["S", "36f", 0.0276, 0.1834, 0.3824]], "relaxed_in": "r²SCAN+rVV10", "starting_structure": "a guess, made by putting other elements into another crystal's structure, and relaxing or resizing it with learned potentials"}, "ground_state": {"method": "r²SCAN+rVV10", "program": "our DFT code", "energy_above_hull_meV_per_atom": 0, "magnetic_order_without_4f_moments": "none"}, "notes_on_the_results": {"notes": ["Every transition is moved up by 0.60 eV, which makes the least direct gap 3.64 eV, as in HSE06. The band gap in HSE06 is 3.47 eV, and without phonons nothing is absorbed between the two.", "The transition across r²SCAN+rVV10's least direct gap, at the zone-boundary point k = (0.5, 0.5, 0), is forbidden or nearly so: its Kane energy 2|p|²/m is under 0.01 eV. The first transition at that point whose mean Kane energy is 1 eV or more lies 0.36 eV higher.", "Some polarisation reaches 1 per μm at 3.67 eV, and at 3.75 eV all of them do, a spread of 0.09 eV. By axis, it is first reached at 3.75 eV across c and 3.67 eV along c.", "Up to 11 eV, the mean ε₂, smoothed by 0.1 eV, has peaks of 4.9 at 4.2 eV and 11 at 6.6 eV."]}, "run_times": {"this_property": ["Our DFT code, HSE06 single point with band energies (22 atoms, 3×3×3 k-mesh, bands at 3 k-points): 3.4 min on 16 vCPUs (Intel Xeon).", "Our DFT code, r²SCAN+rVV10 single point with independent-particle optics (22 atoms, 32 k-points, 235 bands, k·p interpolation between the k-points): 3.3 min on 4 vCPUs (Intel Xeon).", "Our DFT code, r²SCAN+rVV10 single point with independent-particle optics (22 atoms, 32 k-points, 1 k-point for the optics, 86 empty bands): 84 s on 4 vCPUs (Intel Xeon).", "Together these used 73 vCPU-minutes."]}}